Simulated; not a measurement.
{"series": "Capture at the levels of Ga_Si–Si_C in 4H-SiC", "what_changes": "the charge", "about": "These values are gathered from the members' own records, and the series may have further members that aren't given here. A pair of members is compared in the methods that have both. The methods disagree on it if two put it in opposite orders, each by more than any stated margin, and it's otherwise too close to tell if one is within that margin. Signs are counted likewise. A percentage is null where the mean size is within the margin. Agreement between methods doesn't show that they're right.", "quantities": [{"quantity": "the level above the valence band, in eV", "methods_and_checks": ["DFT, in supercells of 120 to 224 sites, with the screened hybrid HSE06, r²SCAN with 1/ε∞ of exact exchange (DD-r²SCAN), the middle-range hybrid HISS and plain r²SCAN. Each has its own band edges and its own curves, along the line between the two charges' minima. A small v is a vacancy. HSE06's levels passed their lab check, missing 55 measured ones, mostly in Si, Ge and GaN, by 0.13 eV on average (10% of the gap), while HISS's and r²SCAN's failed it. HSE06's differences within a host missed by 0.14 eV, nearly their own mean size, its only three in oxides were about 0.4 eV too shallow, and no gate oxide or silicon nitride was checked."], "members": [{"member": "(+1/0)", "note": "It lies on the hexagonal site of Si and the quasi-cubic site of C. Its own record has further notes.", "HSE06": 0.62, "DD-r²SCAN": 0.67, "HISS": 0.76, "r²SCAN": 0.3}, {"member": "(0/-1)", "note": "It lies on the hexagonal site of Si and the quasi-cubic site of C. Its own record has further notes.", "HSE06": 1.42, "DD-r²SCAN": 1.55, "HISS": 1.67, "r²SCAN": 1.08}], "agreement": {"margin": 0.03, "all methods": {"on_each_member's_sign": {"agree": 2, "disagree": 0}, "on_each_pair's_order": {"disagree": 0}}, "DD-r²SCAN against HSE06": {"on_each_member's_sign": {"agree": 2, "disagree": 0}, "on_each_pair's_order": {"disagree": 0}, "mean_difference": 0.09, "mean_absolute_difference_as_percent_of_the_mean_size": 8.8, "mean_absolute_difference_in_changes_between_members_as_percent_of_their_mean_size": 10.0}, "HISS against HSE06": {"on_each_member's_sign": {"agree": 2, "disagree": 0}, "on_each_pair's_order": {"disagree": 0}, "mean_difference": 0.195, "mean_absolute_difference_as_percent_of_the_mean_size": 19.1, "mean_absolute_difference_in_changes_between_members_as_percent_of_their_mean_size": 13.7}, "r²SCAN against HSE06": {"on_each_member's_sign": {"agree": 2, "disagree": 0}, "on_each_pair's_order": {"disagree": 0}, "mean_difference": -0.33, "mean_absolute_difference_as_percent_of_the_mean_size": 32.4, "mean_absolute_difference_in_changes_between_members_as_percent_of_their_mean_size": 2.5}}}, {"quantity": "the mean of the two charges' relaxation energies, in eV", "methods_and_checks": ["DFT, in supercells of 120 to 224 sites, with the screened hybrid HSE06, r²SCAN with 1/ε∞ of exact exchange (DD-r²SCAN), the middle-range hybrid HISS and plain r²SCAN. Each has its own band edges and its own curves, along the line between the two charges' minima. A small v is a vacancy. These missed their lab check: 20 in HSE06, mostly in GaN, were too large by 0.17 eV on average (53% of their mean), as an offset and not a factor, though changes within a host were good to 28%."], "members": [{"member": "(+1/0)", "note": "It lies on the hexagonal site of Si and the quasi-cubic site of C. Its own record has further notes.", "HSE06": 0.36, "DD-r²SCAN": 0.34, "HISS": 0.43, "r²SCAN": 0.27}, {"member": "(0/-1)", "note": "It lies on the hexagonal site of Si and the quasi-cubic site of C. Its own record has further notes.", "HSE06": 0.36, "DD-r²SCAN": 0.37, "HISS": 0.41, "r²SCAN": 0.33}], "agreement": {"margin": 0.03, "all methods": {"on_each_member's_sign": {"agree": 2, "disagree": 0}, "on_each_pair's_order": {"agree": 0, "disagree": 0}}, "DD-r²SCAN against HSE06": {"on_each_member's_sign": {"agree": 2, "disagree": 0}, "on_each_pair's_order": {"agree": 0, "disagree": 0}, "mean_difference": -0.005, "mean_absolute_difference_as_percent_of_the_mean_size": 4.2, "mean_absolute_difference_in_changes_between_members_as_percent_of_their_mean_size": null}, "HISS against HSE06": {"on_each_member's_sign": {"agree": 2, "disagree": 0}, "on_each_pair's_order": {"agree": 0, "disagree": 0}, "mean_difference": 0.06, "mean_absolute_difference_as_percent_of_the_mean_size": 16.7, "mean_absolute_difference_in_changes_between_members_as_percent_of_their_mean_size": null}, "r²SCAN against HSE06": {"on_each_member's_sign": {"agree": 2, "disagree": 0}, "on_each_pair's_order": {"agree": 0, "disagree": 0}, "mean_difference": -0.06, "mean_absolute_difference_as_percent_of_the_mean_size": 16.7, "mean_absolute_difference_in_changes_between_members_as_percent_of_their_mean_size": null}}}, {"quantity": "the classical barrier to capturing an electron, in eV, where the level is in the gap and the curves give one under 2.5", "methods_and_checks": ["DFT, in supercells of 120 to 224 sites, with the screened hybrid HSE06, r²SCAN with 1/ε∞ of exact exchange (DD-r²SCAN), the middle-range hybrid HISS and plain r²SCAN. Each has its own band edges and its own curves, along the line between the two charges' minima. A small v is a vacancy. These missed their lab check: half of 16 in HSE06 were 0.12 to 2.3 eV where the measured activation energy is under 0.09, so a high one doesn't show that the real capture is slow."], "members": [{"member": "(+1/0)", "note": "It lies on the hexagonal site of Si and the quasi-cubic site of C. Its own record has further notes."}, {"member": "(0/-1)", "note": "It lies on the hexagonal site of Si and the quasi-cubic site of C. Its own record has further notes."}]}, {"quantity": "the classical barrier to capturing a hole, in eV, where the level is in the gap and the curves give one under 2.5", "methods_and_checks": ["DFT, in supercells of 120 to 224 sites, with the screened hybrid HSE06, r²SCAN with 1/ε∞ of exact exchange (DD-r²SCAN), the middle-range hybrid HISS and plain r²SCAN. Each has its own band edges and its own curves, along the line between the two charges' minima. A small v is a vacancy. These missed their lab check: half of 16 in HSE06 were 0.12 to 2.3 eV where the measured activation energy is under 0.09, so a high one doesn't show that the real capture is slow."], "members": [{"member": "(+1/0)", "note": "It lies on the hexagonal site of Si and the quasi-cubic site of C. Its own record has further notes.", "HSE06": 0.08, "r²SCAN": 0.0}, {"member": "(0/-1)", "note": "It lies on the hexagonal site of Si and the quasi-cubic site of C. Its own record has further notes. DD-r²SCAN's, HISS's and r²SCAN's rest on an extended curve."}]}]}